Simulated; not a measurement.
{"formula": "CeHo3S6", "space_group": "P2_1/m", "property": "relaxed structure and formation energy", "method": {"name": "r²SCAN", "program": "our DFT code", "known_error": "On compounds of trivalent lanthanides with 4f in the core in our tests, it missed measured volumes by 1.5% and five formation enthalpies by 0.1 eV per atom on average."}, "notes": ["A learned potential took the relaxation's first steps, and DFT finished it. No distortion of lower symmetry was looked for, except any that an order of spins or orbitals brings, so the crystal may be unstable against one.", "The hull is built from a list of measured and predicted phases of these elements, in the same method. Most of those were relaxed by a learned potential and then loosely by DFT, which in a few left the potential's cell as it was.", "A label such as Ho1 counts that element's sites, in the structure's order.", "Our list of phases has no other structure of this formula, so none was compared.", "Ho is calculated as trivalent, with its 4f electrons held in the core, so their moment and levels are left out. Its PAW file is pslibrary's, regenerated with an added f projector that was set by agreement with VASP.", "Holding 4f in the core leaves false steps in formation energy from one lanthanide to the next. The energy above the hull mostly cancels these steps. r²SCAN leaves the 4f electron of trivalent Ce at the Fermi level, which can make an insulator a metal. A partly filled 4f shell has several states in r²SCAN, and a calculation can end in one that is up to 0.1 eV per atom above the lowest. A frozen 4f shell overstates the lanthanides' contraction. In our r²SCAN tests against measured cells, insulators' volumes were typically 2% too large with Pr or Nd and 1 to 2% too small with Dy to Tm, against 0.5% too large with Y, La or Lu.", "Beside the open 4f shell of trivalent Ce, Eu or Yb, the gap in r²SCAN usually opens at the 4f levels, and was 4 to 8 times too narrow in our tests on five oxides.", "r²SCAN can choose the wrong magnetic order, or give one to a crystal that really has none.", "The moment on Ce is the spin alone, without the orbital moment, which opposes the spin and is usually larger."], "caution": "Some of these results are doubtful; see the notes after them.", "values": {"formation_energy_eV_per_atom": -2.43, "energy_above_hull_meV_per_atom": 0, "band_gap_eV": 0.46, "gap_is_direct": true, "least_direct_gap_eV": 0.46, "density_g_per_cm3": 5.84, "volume_Å3_per_atom": 23.51, "magnetic_order_without_the_4f_moments_of_Ho": "ferromagnetic", "kind_of_order_is_decided_in_this_method": false, "net_moment_without_the_4f_moments_of_Ho_μB_per_formula_unit": 1.0, "dimensions_of_bonding": 3, "is_polar": false, "nearest_neighbours_Å": {"Ho–S": 2.65, "Ce–S": 2.91}, "neighbours": {"Ce": "8 S at 2.91 to 3.05 Å", "Ho1 and Ho2": "6 S at 2.65 to 2.78 Å [HoS₆ octahedron, angles 83 to 99°]", "Ho3": "7 S at 2.68 to 2.92 Å", "S1": "3 Ce (2 at 2.91 and 1 at 2.95 Å) and 2 Ho at 2.92 Å", "S2 and S3": "4 Ho at 2.66 to 2.87 Å", "S4": "3 Ho (2 at 2.76 and 1 at 2.85 Å) and 2 Ce at 3.05 Å", "S5": "3 Ho (2 at 2.65 and 1 at 2.71 Å) and 1 Ce at 2.99 Å", "S6": "3 Ho (1 at 2.71 and 2 at 2.78 Å) and 2 Ce at 3.05 Å"}, "shortest_distances_of_other_pairs_Å": {"Ce–Ho": 3.96, "Ce–Ce": 3.98, "Ho–Ho": 3.98}, "lowest_mixture_of_other_formulas": [{"formula": "Ho2S3", "space_group": "Ia-3", "share_of_atoms": 0.5, "formation_energy_eV_per_atom": -2.411, "structure_is_by_analogy": true}, {"formula": "CeHoS3", "space_group": "Cmcm", "share_of_atoms": 0.5, "formation_energy_eV_per_atom": -2.423, "structure_is_by_analogy": true}], "energy_above_that_mixture_meV_per_atom": -13}, "structure": {"cell": {"a": 11.041, "b": 3.98, "c": 11.305, "beta": 108.8}, "sites": [["Ce", "2e", 0.0494, 0.25, 0.1944], ["Ho", "2e", 0.1611, 0.25, 0.587], ["Ho", "2e", 0.4422, 0.25, 0.3331], ["Ho", "2e", 0.6792, 0.25, 0.0015], ["S", "2e", 0.1192, 0.25, 0.9631], ["S", "2e", 0.394, 0.25, 0.558], ["S", "2e", 0.478, 0.25, 0.1115], ["S", "2e", 0.7329, 0.25, 0.7714], ["S", "2e", 0.8033, 0.25, 0.2511], ["S", "2e", 0.9178, 0.25, 0.5928]], "relaxed_in": "r²SCAN", "before_relaxation": {"source": "a calculated one from the Materials Project", "space_group": "P2_1/m", "cell": {"a": 11.041, "b": 3.967, "c": 11.307, "beta": 108.62}, "sites": [["Ce", "2e", 0.0497, 0.25, 0.194], ["Ho", "2e", 0.161, 0.25, 0.5872], ["Ho", "2e", 0.4422, 0.25, 0.3332], ["Ho", "2e", 0.6792, 0.25, 0.0009], ["S", "2e", 0.1197, 0.25, 0.9645], ["S", "2e", 0.3939, 0.25, 0.5583], ["S", "2e", 0.4785, 0.25, 0.112], ["S", "2e", 0.7331, 0.25, 0.7709], ["S", "2e", 0.8044, 0.25, 0.2502], ["S", "2e", 0.9177, 0.25, 0.5928]]}}, "notes_on_the_results": {"notes": ["Through its 8 S, Ce shares faces with 2 Ce and 1 Ho, edges with 2 Ce and 6 Ho, and corners with 6 Ho. Through its 6 S, Ho1 shares edges with 3 Ce and 4 Ho, and corners with 2 Ce and 5 Ho (Ho–S–Ho 118 to 129°). Through its 6 S, Ho2 shares edges with 1 Ce and 6 Ho, and corners with 2 Ce and 4 Ho (Ho–S–Ho 118 to 141°). Through its 7 S, Ho3 shares a face with 1 Ce, edges with 2 Ce and 6 Ho, and corners with 2 Ce and 3 Ho.", "The formation energy is relative to fcc Ce, hcp Ho (taken without spin, though weak 5d moments would lower that metal by about 20 meV per atom in r²SCAN with 4f frozen) and orthorhombic S₈.", "The relaxed crystal is itself among the listed phases, one from the Materials Project, and the Materials Project or the COD lists a sample in its space group.", "The magnetic order is undecided, since the lowest states are too close to rank with confidence.", "The gap depends on the order: in r²SCAN and on the same k-points, another state, with opposed spins and no net moment, has a gap that is 0.06 eV wider.", "The band gap is direct, at Γ. Both edges of the gap belong to the majority spin. The valence bands are as high at the zone-boundary point k = (0, 0.5, 0.5), to within 0.01 eV. Here k is in the reciprocal axes of the conventional cell."]}, "run_times": {"relaxation_and_ground_state": ["The learned potential PET-OMat, first guess at the structure, which DFT may not use (20 atoms): 9 s on 4 vCPUs (AMD EPYC).", "Our DFT code, r²SCAN single point (20 atoms, 24 k-points, spin-polarised): 62 s on 4 vCPUs (AMD EPYC).", "Our DFT code, r²SCAN single point, 17 runs: from 12 s (20 atoms, 90 k-points, light settings) to 21 min (40 atoms, 48 k-points, spin-polarised) on 16 vCPUs (AMD EPYC), summing to 59 min.", "Our DFT code, r²SCAN single point, 2 runs (40 atoms, 48 k-points, spin-polarised, light settings): 8.6 to 9.4 min each on 32 vCPUs (AMD EPYC).", "Our DFT code, r²SCAN relaxation (20 atoms, 90 k-points, spin-polarised, 8 steps): 3.9 min on 16 vCPUs (AMD EPYC).", "Our DFT code, r²SCAN relaxation, 3 runs (40 atoms, spin-polarised): from 17 min (24 k-points, 5 steps) to 31 min (48 k-points, 4 steps) on 32 vCPUs (AMD EPYC), summing to 77 min.", "Our DFT code, r²SCAN relaxation, with its SCF unconverged, 3 runs (40 atoms, spin-polarised): from 3.5 min (24 k-points) to 17 min (48 k-points) on 16 vCPUs (AMD EPYC), summing to 31 min.", "Our DFT code, r²SCAN single point, with its SCF unconverged, 2 runs (40 atoms, 48 k-points, spin-polarised, light settings): 16 to 23 min each on 16 vCPUs (AMD EPYC).", "Our DFT code, r²SCAN single point with band energies, 2 runs (20 atoms, 90 k-points, spin-polarised): 7.0 min (bands at 141 k-points) and 7.6 min (bands at 44 k-points) on 16 vCPUs (AMD EPYC).", "Together these used 90 vCPU-hours."]}}